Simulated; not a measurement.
{"fragment": "Ni(CH2CHCH2)Cp", "formula": "NiC8H10", "abbreviations": {"Cp": "cyclopentadienyl, C5H5"}, "face": "NiSi₂(111)", "about": "Part of a network of reactions for the thermal atomic layer deposition of NiSi2 on itself. The slab was cut from the crystal at rev-vdW-DF2's lattice (a = 5.437 Å), and is 10.9 Å thick, with its lowest 50% of atoms held and Si outermost. In rev-vdW-DF2 it had the lowest surface energy of 18 endings of 9 low-index faces that aren't polar, each in its smallest cell, at chemical potentials midway between those of the film's equilibria with its two neighbouring solids. In rev-vdW-DF2's tests of this slab with Cl, CO and an adatom, a finer k-mesh than the energies' moved an energy of adsorption by up to 0.02 eV (2.5%), a wider cell (where the site was the same) by 0.009 eV (1.1%), and more held layers by 0.01 eV (1.2%), where the percentages are of those energies' mean size.", "method": "Plane-wave PAW DFT. rev-vdW-DF2 made the structures and vibrations, from starts that learned potentials proposed, and r²SCAN+rVV10, optB88-vdW and RPBE are single points on those structures. optB88-vdW is close kin to rev-vdW-DF2, so their agreement shows little, and RPBE has no dispersion, so it binds large fragments too weakly. A star marks what is adsorbed. Each fragment is alone in its cell on a clean face, where a film that grows is crowded and rough. Energies are electronic, with no zero-point energy unless they say so. The slab is Ni36Si72, with its lowest 54 atoms held, in a cell of 1.15 nm² by 30 Å, with a dipole correction. Its k-mesh is 2×2 shifted for structures and 3×3 shifted for energies, which are extrapolated from a Gaussian smearing of 0.2 eV. Each energy had a search for lower electronic states. rev-vdW-DF2's also tested for a magnet, and the other methods have spin only where it found one. Free molecules and solids were relaxed in rev-vdW-DF2 too, in cells and meshes of their own, and each method has one cutoff for them and the slab. Atoms count as bonded within 1.22 times the sum of their covalent radii plus 0.1 Å, and hollows of different stacking aren't told apart. Wavenumbers are with the slab held still, so by the reduced mass the stretch of a bond to one of its atoms is too low, by up to about half where that atom is much the lighter.", "search": "The learned potential PET-MAD relaxed 64 starts, which were made by bringing the free molecule down onto the face, and as that could put its centre on the slab, 48 more that were docked. It then tried 32 changes to the lowest. Another learned potential relaxed 96 more starts. DFT relaxed 2 of the proposed structures.", "known_errors": ["Against 9 binding energies of H, O and small molecules on Ru, Rh and Ir, derived from measurements, the mean absolute error was 0.33 eV (29% of the mean size) in rev-vdW-DF2, 0.49 (43%) in r²SCAN+rVV10, 0.33 (29%) in optB88-vdW and 0.29 (25%) in RPBE. In rev-vdW-DF2, all of them were too strong. RPBE's error is mostly that of NH₃ and two alkanes, which it binds too weakly or not at all. In rev-vdW-DF2, 7 differences between them of over 0.2 eV (0.61 on average) were 25% off, and 100% had the right sign. So rev-vdW-DF2 missed our pass mark (0.2 eV and 25%, with differences under 50% off and 85% right in sign). Trends between faces are barely tested. No measured case had a halogen, a precursor or a large ligand, or was on Mo or a compound.", "In all 26 whole reactions that were checked against tabulated enthalpies (of metal halides, carbonyls and RuO₄), all four methods put the way from the gaseous precursor to the film too far uphill, by a mean 1.6 to 1.9 eV a molecule (47% to 57% of the mean size). Their spread doesn't show this error, and how it's shared among the steps is unknown.", "A random 75 early fragments were searched again, about three times as hard and from another seed. In rev-vdW-DF2 that found a state over 0.1 eV lower (3% of a mean formation energy) in 6 of them, by at most 0.8 eV. The larger ones among them had had about 50 to 65 starts on PET-MAD, where later ones have 112."], "adsorption_energy_eV": {"reaction": "Ni(CH2CHCH2)Cp(g) → Ni(CH2CHCH2)(Cp)*", "rev-vdW-DF2": -1.72, "r²SCAN+rVV10": -1.94, "optB88-vdW": -1.84, "RPBE": -0.45, "range": "1.49 eV, 100% of their mean size (0.22 eV without RPBE)", "signs": "agree"}, "formation_energy_eV": {"reaction": "Ni(solid) + 8 CH4(g) → Ni(CH2CHCH2)(Cp)* + 11 H2(g)", "rev-vdW-DF2": 8.09, "r²SCAN+rVV10": 8.97, "optB88-vdW": 7.96, "RPBE": 10.18, "range": "2.22 eV, 25% of their mean size (1.01 eV without RPBE)", "signs": "agree"}, "desorption": {"about": "Whole, by detailed balance with an ideal gas, assuming that every collision sticks with no barrier, on 15 sites a nm². It may react sooner. The adsorbate's atoms vibrate harmonically on a rigid slab, with imaginary modes and those under 50 cm⁻¹ raised to that, which understates the entropy of what is loosely bound.", "°C": [200, 300, 400], "rev-vdW-DF2_zero_point_change_on_adsorbing_eV": 0.02, "free_energy_of_adsorption_at_10_Pa_eV": {"rev-vdW-DF2": [-0.3, -0.01, 0.27], "r²SCAN+rVV10": [-0.52, -0.24, 0.05], "optB88-vdW": [-0.42, -0.14, 0.15]}, "log10_rate_constant_per_s": {"rev-vdW-DF2": [0.6, 3.6, 5.7], "r²SCAN+rVV10": [-1.7, 1.7, 4.1], "optB88-vdW": [-0.7, 2.6, 4.8], "range": [2.3, 1.9, 1.6]}, "unbound_at_this_structure_or_too_weakly_bound_for_a_rate_in": ["RPBE"]}, "in_rev-vdW-DF2": {"bonded": "Ni to 1 Si; C to 1 Si", "bonds_to_the_slab_Å": {"Ni1–Si(s)": [2.3], "C7–Si(s)": [1.91]}, "own_bonds_Å": {"Ni1–C2": 1.99, "Ni1–C5": 2.09, "C2–C5": 1.4, "C5–C7": 1.51, "Ni1–C10": 2.17, "Ni1–C12": 2.11, "C10–C12": 1.41, "Ni1–C14": 2.09, "C12–C14": 1.45, "Ni1–C16": 2.2, "C14–C16": 1.43, "Ni1–C18": 2.22, "C10–C18": 1.44, "C16–C18": 1.41}, "bader_charge_e": -0.64, "bader_charges_e": {"Ni1": 0.35, "C2": -0.13, "C5": -0.08, "C7": -0.62, "C10": -0.1, "C12": -0.12, "C14": -0.13, "C16": -0.08, "C18": -0.09}, "work_function_eV": {"clean": 4.74, "with_it": 4.0}, "largest_move_of_a_slab_atom_Å": 0.23, "wavenumbers_cm-1": "38 62 71 86 112 131 139 183 223 251 261 325 358 401 478 557 558 574 649 733 762 775 813 818 828 866 877 885 891 911 977 1011 1028 1040 1042 1103 1114 1188 1243 1246 1327 1340 1349 1366 1397 1431 1473 2867 2921 2996 3011 3084 3117 3121 3127 3142 3151", "poses_and_their_eV_above_it_on_the_structures_mesh": [["Ni to 1 Si; C to 1 Si", 0.0], ["Ni to 1 Si; C to 1 Si", 0.04]], "structure_Å": "Ni1 0.00 0.00 2.44; C2 -0.78 1.82 2.62; H3 -1.45 1.74 3.48; H4 -1.26 2.19 1.72; C5 0.60 1.97 2.79; H6 0.97 1.90 3.82; C7 1.55 2.75 1.92; H8 1.58 3.79 2.31; H9 2.58 2.36 2.03; C10 1.29 -0.86 3.95; H11 2.25 -0.45 4.24; C12 1.05 -1.77 2.90; H13 1.80 -2.21 2.25; C14 -0.37 -2.01 2.85; H15 -0.87 -2.69 2.17; C16 -0.99 -1.29 3.92; H17 -2.05 -1.27 4.14; C18 0.03 -0.57 4.58; H19 -0.12 0.13 5.40; Si(s) -0.52 -0.31 0.21; Si(s) 1.34 2.93 0.03"}, "run_times": ["a search for a fragment's poses with the learned potential PET-MAD (127 atoms): 819 s on 16 vCPUs (AMD EPYC).", "relaxations with a learned potential, and not DFT (127 atoms): 22 s on one shared H100.", "rev-vdW-DF2 relaxation of a slab, 3 runs (108 to 127 atoms): 33 to 439 s each on 16 vCPUs (AMD EPYC).", "rev-vdW-DF2 single point on a slab, with a search for lower electronic states, 3 runs (108 to 127 atoms): 26 to 339 s each on 16 vCPUs (AMD EPYC).", "r²SCAN+rVV10 single point on a slab, with a search for lower electronic states, 2 runs (108 to 127 atoms): 154 to 159 s each on 16 vCPUs (AMD EPYC).", "optB88-vdW single point on a slab, with a search for lower electronic states, 2 runs (108 to 127 atoms): 47 to 85 s each on 16 vCPUs (AMD EPYC).", "RPBE single point on a slab, with a search for lower electronic states, 2 runs (108 to 127 atoms): 34 to 47 s each on 16 vCPUs (AMD EPYC).", "rev-vdW-DF2 force constants of an adsorbate by finite differences in the DFT code, 4 runs (127 atoms): 428 to 649 s each on 16 vCPUs (AMD EPYC)."]}